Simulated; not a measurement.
{"formula": "MnAu8Zn5", "space_group": "I-4", "property": "Mössbauer parameters", "of": {"nucleus": "197Au"}, "method": {"name": "r²SCAN", "program": "dft", "known_error": "Those of linear gold(I) were 11 to 38% too small, and those of square-planar gold(III) up to 1.9 mm/s off, most of all where the measured one is near zero. These runs use the DFT code's usual PAW data, as the ground state did."}, "notes": ["The hyperfine field rests on the calculated magnetic order, leaves out its orbital and dipolar parts, which can be as large, and isn't given as a value. It has hardly been tested at this nucleus, and may be several times off.", "Spin–orbit coupling is left out, which can move the gradients at and beside Au. In our tests it moved some heavy elements' by next to nothing, and Bi's in Bi₂Se₃ by over half.", "The gradients are those of the magnetic state, whose order, uneven filling of the orbitals or slight distortion can give a site a gradient or an asymmetry that the structure's symmetry forbids.", "The line was fitted to shifts from −1.47 to +2.45 mm/s, so one outside that range may be further off.", "The remaining notes are on the crystal's structure and ground state.", "r²SCAN can give a metal moments that are too large, or that the real one lacks, and can choose the wrong order."], "caution": "Some of these results are doubtful; see the notes after them.", "structure": {"cell": {"a": 7.772, "c": 7.881}, "sites": [["Mn", "2a", 0, 0, 0], ["Au", "8g", 0.0705, 0.1675, 0.3154], ["Au", "8g", 0.0952, 0.3341, 0.9798], ["Zn", "2c", 0, 0.5, 0.25], ["Zn", "8g", 0.1263, 0.2743, 0.6531]], "relaxed_in": "r²SCAN", "starting_structure": "a calculated one from the Alexandria database"}, "values": {"sites": {"Au1": {"isomer_shift_mm_per_s": null, "quadrupole_splitting_mm_per_s": -0.45, "Vzz_1e21_V_per_m2": -3.99, "asymmetry": 0.63, "Vzz_axis": "at right angles to c", "contact_hyperfine_field_T": null}, "Au2": {"isomer_shift_mm_per_s": null, "quadrupole_splitting_mm_per_s": -0.47, "Vzz_1e21_V_per_m2": -4.26, "asymmetry": 0.45, "Vzz_axis": "at 50° to its shortest bond (to Zn)", "contact_hyperfine_field_T": null}}}, "ground_state": {"method": "r²SCAN", "program": "dft", "energy_above_hull_meV_per_atom": 91, "magnetic_order": "antiferromagnetic"}, "notes_on_the_results": {"notes": ["The parameters are for atoms at rest. Velocities are for the γ ray of 77.3 keV. The splitting has the sign of eQVzz, for the ground level's tabulated quadrupole moment Q of +547 mb (Stone, IAEA, INDC(NDS)-0833, 2021). A site's number counts its element's sites in the structure's order.", "At Au1 the isomer shift comes out as +2.10 mm/s.", "At Au1, a coarser mesh of k-points changes the quadrupole splitting by 0.02 mm/s.", "At Au1 the calculation gives a contact hyperfine field of size 54.4 T.", "At Au2 the isomer shift comes out as +3.40 mm/s.", "At Au2, a coarser mesh of k-points changes the quadrupole splitting by 0.06 mm/s.", "At Au2 the calculation gives a contact hyperfine field of size 91.6 T.", "By Löwdin's projections in the DFT code, Au1's d orbitals hold 9.80 electrons, and dxy + dx²−y² − (dxz + dyz)/2 − dz² is 0.00, with z along the axis of Vzz; Au2's d orbitals hold 9.78 electrons, and dxy + dx²−y² − (dxz + dyz)/2 − dz² is 0.00, with z along the axis of Vzz. These counts move charge from anions to cations, so they compare only between sites with like neighbours, and to about 0.03 electron. A positive imbalance makes Vzz more positive, but uneven p orbitals, which aren't counted, often outweigh it.", "The isomer shift is against a source in Pt, from the density at the nucleus by a straight line that is fitted to the measured shifts of 12 sites. It misses those by nearly a fifth of their range, so the shift isn't given as a value."]}, "run_times": {"this_property": ["r²SCAN single point with electric field gradients (28 atoms, 200 k-points, spin-polarised): 2.6 min on 16 vCPUs (Intel Xeon).", "r²SCAN single point with electric field gradients on a coarser k-mesh as a check (28 atoms, 108 k-points, spin-polarised): 55 s on 16 vCPUs (Intel Xeon).", "r²SCAN single point (28 atoms, 250 k-points, spin-polarised): 3.0 min on 16 vCPUs (Intel Xeon).", "Together these used 1.7 vCPU-hours."]}}